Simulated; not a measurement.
{"formula": "MgCd4O5", "space_group": "I4/mmm", "property": "elastic stiffness", "method": {"name": "r²SCAN, from the stresses under strains of about 1% with the atoms relaxed, at 0 K", "program": "dft", "known_error": "In our tests of r²SCAN on semiconductors and insulators without moments, the bulk modulus was typically 6% from the measured one (167 crystals), and the shear modulus 4%, mostly too high (57)."}, "notes": ["The constants are the independent ones, in Voigt's notation, with x along a and y in the plane of a and b.", "The first three moduli are a polycrystal's, as Hill's means of Reuss's and Voigt's bounds, and they give the sound speeds and the Debye temperature. The hydrostatic bulk modulus is a single crystal's, in the limit of zero pressure. The minimum conductivity is Cahill's estimate of what vibrations alone would carry in the same solid fully disordered, at high temperature, and isn't the crystal's.", "An elastically stable crystal can still have unstable vibrations.", "The remaining notes are on the crystal's structure and ground state.", "Another structure of this formula, one from Alexandria in space group I4/m, lies 15 meV per atom below the crystal.", "The gap of an oxide of Zn, Cd, In or tetravalent Sn in r²SCAN is often half the real one."], "values": {"bulk_modulus_GPa": 150, "shear_modulus_GPa": 59.2, "young_modulus_GPa": 157, "poisson_ratio": 0.33, "elastically_stable": true, "elastic_constants_GPa": {"C11": 233, "C12": 107, "C13": 110, "C33": 225, "C44": 59.5, "C66": 56.1}, "density_g_per_cm3": 7.39, "hydrostatic_bulk_modulus_GPa": 150, "bulk_modulus_bounds_GPa": [150, 150], "shear_modulus_bounds_GPa": [59.1, 59.2], "universal_anisotropy_index": 0.0, "bulk_over_shear_modulus": 2.53, "young_moduli_along_x_y_z_GPa": [163, 163, 153], "linear_compressibilities_along_x_y_z_per_TPa": [2.2, 2.2, 2.29], "longitudinal_sound_speed_km_per_s": 5.56, "transverse_sound_speed_km_per_s": 2.83, "mean_sound_speed_km_per_s": 3.17, "debye_temperature_K": 407, "minimum_lattice_thermal_conductivity_W_per_m_K": 1.2}, "structure": {"cell": {"a": 3.281, "c": 23.119}, "sites": [["Mg", "2a", 0, 0, 0], ["Cd", "4e", 0, 0, 0.1977], ["Cd", "4e", 0, 0, 0.4029], ["O", "2b", 0, 0, 0.5], ["O", "4e", 0, 0, 0.0924], ["O", "4e", 0, 0, 0.3008]], "relaxed_in": "r²SCAN", "starting_structure": "a calculated one from the Alexandria database"}, "ground_state": {"method": "r²SCAN", "program": "dft", "energy_above_hull_meV_per_atom": 60, "magnetic_order": "none"}, "run_times": {"this_property": ["r²SCAN relaxation in a fixed cell for the elastic constants, 4 runs (10 atoms, 21×21×21 k-mesh, 4 steps): 3.7 to 6.8 min each on 16 vCPUs (AMD EPYC), summing to 21 min."]}}